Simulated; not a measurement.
{"formula": "Mg2V4O9", "space_group": "C2/c", "property": "band gap", "method": {"name": "HSE06, without phonons or spin–orbit coupling", "program": "dft", "known_error": "In our tests on seven magnetic oxides of Ti or V, HSE06's gap was 0.9 to 2.2 eV wider than the measured one."}, "notes": ["Those differ slightly, which adds to the error of any difference between the runs, and can by itself fail a check.", "The least direct gap is taken within one spin.", "HSE06 can hold up moments and open a false gap in a compound that is really a metal, as many with one d electron or a mixed valence are.", "Coordinates of k are in the reciprocal axes of the conventional cell.", "The remaining notes are on the crystal's structure and ground state.", "r²SCAN+U can choose the wrong magnetic order, or give one to a crystal that really has none."], "caution": "Some of these results are doubtful; see the notes after them.", "structure": {"cell": {"a": 8.721, "b": 4.981, "c": 13.719, "beta": 90.66}, "sites": [["Mg", "8f", 0.0012, -0.0075, 0.3526], ["V", "8f", 0.1666, 0.4865, 0.0178], ["V", "8f", 0.1665, 0.5087, 0.8134], ["O", "4e", 0, 0.3135, 0.25], ["O", "8f", 0.0169, 0.3646, 0.9186], ["O", "8f", 0.1609, 0.1694, 0.7504], ["O", "8f", 0.1719, 0.2009, 0.4198], ["O", "8f", 0.1828, 0.1642, 0.0844]], "relaxed_in": "r²SCAN+U (U = 1 eV on V)", "starting_structure": "a calculated one from the Alexandria database"}, "values": {"band_gap_eV": 0.98, "gap_type": "indirect", "valence_top_at": "zone-boundary point k = (0.5, 0.5, −0.5)", "conduction_bottom_at": "zone-boundary point k = (1, 0, 0)", "least_direct_gap_eV": 1.09, "least_direct_gap_at": "zone-boundary point k = (0.5, 0.5, 0)", "sizes_of_the_largest_moments_within_atomic_spheres_μB": {"V": 1.4}}, "ground_state": {"method": "r²SCAN+U", "program": "dft", "energy_above_hull_meV_per_atom": 43, "band_gap_eV": 0.0, "magnetic_order": "ferromagnetic"}, "notes_on_the_results": {"notes": ["Both edges belong to the majority spin.", "HSE06's state is the lower of two that were found with the d or f orbitals filled differently, by 5 meV per atom.", "The structure was relaxed as a metal's, since r²SCAN+U leaves it no gap.", "The remaining notes are on the crystal's structure and ground state.", "The crystal comes out as a metal with its U, which suits insulators: a U favours moments, and an order of charges or orbitals that would open a gap can be missed."]}, "run_times": {"this_property": ["HSE06 single point with band energies (30 atoms, 54 k-points, bands at 9 k-points, spin-polarised): 4.2 min on 16 vCPUs (AMD EPYC).", "PBEsol+U single point, 2 runs (30 atoms, 9 k-points, spin-polarised): 14 to 16 s each on 4 vCPUs (AMD EPYC).", "PBEsol+U search for the lowest filling of the orbitals (30 atoms, 9 k-points, spin-polarised, light settings): 8.7 min on 4 vCPUs (AMD EPYC).", "HSE06 single point with band energies, 2 runs (30 atoms, 54 k-points, spin-polarised): 29 min (bands at 7 k-points) and 37 min (bands at 9 k-points) on 16 vCPUs (AMD EPYC).", "Together these used 19 vCPU-hours."]}}